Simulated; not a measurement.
{"conductor": "RuAl (CsCl type)", "boundary": "Σ77 (645)[11-2] symmetric tilt boundary", "disorientation_deg": 55.1, "series": ["The resistance of grain boundaries in RuAl (CsCl type): symmetric tilt about [11-2]", "The resistance of the Σ77 (645)[11-2] symmetric tilt boundary in cubic conductors"], "method": "Landauer transmission at zero bias between two semi-infinite perfect crystals, from plane-wave PAW DFT in our DFT code, in r²SCAN, PBEsol and LAK (the meta-GGA of Lebeda, Aschebrock and Kümmel), all on one structure. The junction's potential comes from a slab of 283 atoms, with about 15 Å or more of each crystal, k-points that span 57 Å or more, Fermi–Dirac occupations at 300 K and no search for lower electronic states. Each crystal's potential comes from a bulk run of its own. The plane waves fade out smoothly around 450 eV in r²SCAN, 360 eV in PBEsol and 570 eV in LAK. The conductance per area, G, is averaged over the electrons' energies at 300 K, with the atoms at rest, and is summed over 255 inequivalent k-points in r²SCAN, which the program refined. With G₁ and G₂ the perfect crystals' ballistic conductances, the specific resistance is 1/G − (1/G₁ + 1/G₂)/2, a formula that takes the arriving electrons' directions to be randomised. 1 fΩ m² is 10⁻¹⁵ Ω m². In r²SCAN, PBEsol and LAK we left out the program's second self-consistent run, at 300 K and on refined k-points.", "structure_found_by": "The clean boundary is flat, ordered and at 0 K. 649 trials on interatomic potentials, ranked by the learned potential PET-MAD, proposed its forms, at the crystal's own composition. r²SCAN relaxed the best in a periodic bicrystal, whose boundaries are about 12 Å apart, and this is the lowest that ended soundly, or the simplest that ties with it. It was then set between two perfect crystals at r²SCAN's lattice, which were held at the offset of that bicrystal's grains, and r²SCAN relaxed the 18 Å between them again, in a slab with about 7 Å or more of each.", "tests": "On 15 ordered grain boundaries in 11 conductors, 25 Å of each crystal in the slab changed the resistance by at most 0.5%. Relaxing a region about 10 Å thicker around each of those boundaries changed its resistance by at most 2%. As a second code, SIESTA with TBtrans repeated 200 of our smaller ordered boundaries in PBEsol, on the same structures and by the same formula. Of those, 95 had a guest, and 183 were drawn at random. It gave no result on 2 more. Our DFT code's whole resistance differed from SIESTA's by a median 1.3%, and by at most 20%.", "lab_check": "We found no usable measurement of the resistance of a boundary or fault in such a compound. On elemental metals' clean boundaries this method missed its lab check, as in earlier studies, since real polycrystals resisted up to several times as much.", "results": {"r²SCAN": {"specific_resistance_fOhm_m2": 1.22, "conductance_per_fOhm_m2": 0.5147, "perfect_crystal's_ballistic_conductance_per_fOhm_m2": 1.38, "percent_of_channels_reflected": 62.8, "program's_estimate_of_the_k_sum's_error_in_the_conductance_percent": 0.7}, "PBEsol": {"specific_resistance_fOhm_m2": 1.15, "conductance_per_fOhm_m2": 0.5353, "perfect_crystal's_ballistic_conductance_per_fOhm_m2": 1.39, "percent_of_channels_reflected": 61.4, "program's_estimate_of_the_k_sum's_error_in_the_conductance_percent": 0.7}, "LAK": {"specific_resistance_fOhm_m2": 1.31, "conductance_per_fOhm_m2": 0.492, "perfect_crystal's_ballistic_conductance_per_fOhm_m2": 1.38, "percent_of_channels_reflected": 64.5, "program's_estimate_of_the_k_sum's_error_in_the_conductance_percent": 0.8}}, "range_across_methods_as_percent_of_their_mean": 13.4, "resistivity_that_one_such_boundary_across_a_line_every_10_nm_would_add_uOhm_cm": {"r²SCAN": 12.2, "PBEsol": 11.5, "LAK": 13.1}, "copper_calculated_likewise": {"boundary": "Σ5 (210)[001] symmetric tilt boundary", "specific_resistance_fOhm_m2": {"r²SCAN": 0.142, "PBEsol": 0.14, "LAK": 0.146}, "this_boundary's_over_that": {"r²SCAN": 8.6, "PBEsol": 8.2, "LAK": 9.0}}, "the_boundary": {"about": "In r²SCAN, for the clean boundary in the periodic bicrystal. A bond joins unlike atoms within 3.23 Å. An atom is disturbed if its neighbours lie, as a root mean square, over a tenth of the shortest bond from their places in either grain.", "lattice_constants_A": [2.983, 2.983, 2.983], "energy_J_m2": 1.536, "excess_volume_A3_per_A2": 0.31, "repeat's_area_A2": 78.1, "the_boundary's_plane_is": "a mirror", "disturbed_atoms_per_nm2": 34.6, "net_bonds_missing_per_nm2": 10.2, "shortest_distances_A": {"bicrystal": {"Al–Al": 2.49, "Al–Ru": 2.33, "Ru–Ru": 2.3}, "bulk": {"Al–Al": 2.98, "Al–Ru": 2.58, "Ru–Ru": 2.98}}}, "its_electrons": {"method": "r²SCAN", "percent_reflected_at_0.15_eV_below_the_Fermi_level_at_it_and_0.15_eV_above": [62, 63, 61]}, "structure": {"repeat_in_the_plane_A": [[7.3069, 0.0, 0.0], [1.2178, 10.6863, 0.0]], "lower_crystal": {"fills_the_heights_below_A": 2.961, "vectors_A": [[-7.3069, 0.0, 0.0], [-1.2178, -10.6863, 0.0], [-3.6535, -2.0817, 0.3399]], "atoms_A": [["Ru", 3.653, -0.416, 3.555], ["Al", 3.653, 0.0, 6.105]]}, "atoms_between_A": [["Al", 6.093, 8.047, 3.057], ["Ru", 7.308, 1.655, 3.217], ["Al", 2.435, 5.963, 3.386], ["Ru", 4.872, 10.267, 3.546], ["Al", 6.089, 3.877, 3.689], ["Ru", 1.224, 8.194, 3.904], ["Al", 2.433, 1.801, 4.078], ["Ru", 4.873, 6.101, 4.243], ["Al", 7.307, 10.402, 4.428], ["Ru", 1.211, 4.019, 4.574], ["Al", 3.664, 8.325, 4.751], ["Ru", 4.873, 1.938, 4.896], ["Al", 7.316, 6.264, 5.098], ["Ru", 2.435, 10.535, 5.27], ["Al", 3.637, 4.156, 5.429], ["Ru", 6.096, 8.459, 5.617], ["Al", 7.307, 2.058, 5.774], ["Ru", 2.439, 6.385, 5.927], ["Al", 3.661, -0.006, 6.076], ["Ru", 6.094, 4.298, 6.194], ["Al", 1.219, 8.607, 6.505], ["Ru", 2.425, 2.213, 6.636], ["Al", 4.866, 6.521, 6.833], ["Ru", 6.095, 0.123, 6.994], ["Al", 1.206, 4.441, 7.137], ["Ru", 3.666, 8.744, 7.296], ["Al", 4.888, 2.372, 7.397], ["Ru", 7.306, 6.675, 7.666], ["Al", 1.212, 0.272, 7.865], ["Ru", 3.612, 4.567, 7.984], ["Al", 6.099, 8.865, 8.198], ["Ru", 7.322, 2.469, 8.334], ["Al", 2.438, 6.797, 8.435], ["Al", 6.086, 4.688, 8.592], ["Ru", 3.671, 0.45, 8.594], ["Ru", 1.231, 9.07, 9.133], ["Al", 2.376, 2.625, 9.24], ["Ru", 4.873, 6.912, 9.518], ["Al", 6.101, 0.565, 9.568], ["Al", 3.722, 9.246, 9.725], ["Ru", 1.176, 4.886, 9.767], ["Ru", 4.881, 2.828, 9.914], ["Al", 7.375, 7.203, 10.183], ["Al", 3.529, 4.953, 10.527], ["Ru", 1.173, 0.631, 10.703], ["Al", 7.341, 2.862, 10.83], ["Ru", 6.098, 9.35, 10.868], ["Al", 3.665, 0.916, 10.963], ["Ru", 2.54, 7.346, 10.98], ["Ru", 6.089, 5.176, 11.059], ["Al", 8.358, 9.388, 12.21], ["Al", 5.074, 7.349, 12.21], ["Al", 1.283, 5.412, 12.21], ["Al", 4.872, 3.217, 12.21], ["Ru", 2.381, 3.019, 12.21], ["Ru", 6.007, 0.999, 12.21], ["Ru", 3.691, 9.484, 12.21], ["Ru", 6.089, 5.176, 13.361], ["Ru", 2.54, 7.346, 13.441], ["Al", 3.665, 0.916, 13.457], ["Ru", 6.098, 9.35, 13.552], ["Al", 7.341, 2.862, 13.59], ["Ru", 1.173, 0.631, 13.717], ["Al", 3.529, 4.953, 13.894], ["Al", 7.375, 7.203, 14.238], ["Ru", 4.881, 2.828, 14.507], ["Ru", 1.176, 4.886, 14.654], ["Al", 3.722, 9.246, 14.695], ["Al", 6.101, 0.565, 14.852], ["Ru", 4.873, 6.912, 14.902], ["Al", 2.376, 2.625, 15.181], ["Ru", 1.231, 9.07, 15.287], ["Ru", 3.671, 0.45, 15.827], ["Al", 6.086, 4.688, 15.829], ["Al", 2.438, 6.797, 15.986], ["Ru", 7.322, 2.469, 16.087], ["Al", 6.099, 8.865, 16.222], ["Ru", 3.612, 4.567, 16.436], ["Al", 1.212, 0.272, 16.555], ["Ru", 7.306, 6.675, 16.754], ["Al", 4.888, 2.372, 17.023], ["Ru", 3.666, 8.744, 17.124], ["Al", 1.206, 4.441, 17.283], ["Ru", 6.095, 0.123, 17.426], ["Al", 4.866, 6.521, 17.587], ["Ru", 2.425, 2.213, 17.784], ["Al", 1.219, 8.607, 17.915], ["Ru", 6.094, 4.298, 18.226], ["Al", 3.661, -0.006, 18.344], ["Ru", 2.439, 6.385, 18.493], ["Al", 7.307, 2.058, 18.646], ["Ru", 6.096, 8.459, 18.803], ["Al", 3.637, 4.156, 18.992], ["Ru", 2.435, 10.535, 19.15], ["Al", 7.316, 6.264, 19.323], ["Ru", 4.873, 1.938, 19.525], ["Al", 3.664, 8.325, 19.669], ["Ru", 1.211, 4.019, 19.846], ["Al", 7.307, 10.402, 19.993], ["Ru", 4.873, 6.101, 20.177], ["Al", 2.433, 1.801, 20.342], ["Ru", 1.224, 8.194, 20.516], ["Al", 6.089, 3.877, 20.732], ["Ru", 4.872, 10.267, 20.875], ["Al", 2.435, 5.963, 21.035], ["Ru", 7.308, 1.655, 21.203], ["Al", 6.093, 8.047, 21.363]], "upper_crystal": {"fills_the_heights_above_A": 21.46, "vectors_A": [[7.3069, 0.0, 0.0], [1.2178, 10.6863, 0.0], [3.6535, 2.0817, 0.3399]], "atoms_A": [["Ru", 3.653, 0.416, 15.766], ["Al", 3.653, 0.0, 18.315]]}}, "run_times": ["r²SCAN relaxation between two leads, in our DFT code (189 atoms): 135 s on 32 vCPUs (AMD EPYC).", "r²SCAN transmission in our DFT code (283 atoms): 341 s on one H100.", "PBEsol transmission in our DFT code (283 atoms): 272 s on one H100.", "LAK transmission in our DFT code (283 atoms): 442 s on one H100."]}